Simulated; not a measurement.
{"formula": "TaCoGa5", "space_group": "P4/mmm", "property": "orbital make-up of the electronic states", "method": {"name": "r²SCAN, with Löwdin's projections of the states", "program": "our DFT code", "known_error": "In our tests on 61 crystals, our DFT code and VASP agreed within 0.05 eV on a centre and 1 point on a share nine times in ten, but another choice of orbitals often changes a share by 10 to 60% of itself, and typically moves a centre by 0.1 eV, or by 0.3 for an early metal's d and 0.7 for a metal's p."}, "notes": ["Our DFT code projects the states on free atoms' orbitals, made orthogonal by Löwdin's method, and our own script averages over energy, so counts and shares are approximate.", "A shell's centre is the mean energy of the middle 80% of its filled states, over all its element's atoms, and its marks are the means around their 10% and 90% points. Its count includes its share of the bonds, so a formally empty shell has one too.", "Energies are from the Fermi level, and states are counted down to −12 eV, or −17 for Ta 5d, Ga 4s and Ga 4p. A shell may have gaps between its marks, so its centre is a mean and needn't be a level. Weight in a distant band can pull a mark far out, and the centre too.", "Densities of states are of both spins, and are converged to about 5%, except beside narrow peaks and in dips. Those at the Fermi level are averaged over about 0.1 eV, so beside a steep edge they take in its tail.", "The rest of the states lies in shells that aren't named, such as most elements' outer s, or in no orbital, as between the atoms. Most metals' empty p shells aren't projected on, so their neighbours' counts and shares take in part of that weight.", "These states are calculated without spin–orbit coupling, which would split Ta 5d.", "The remaining notes are on the crystal's structure and ground state.", "r²SCAN puts the magnetic metals Cr, Fe and Co too low in energy beside many of their compounds, so one that has been made can seem unstable, most of all where that element is among its competing phases."], "structure": {"cell": {"a": 4.075, "c": 6.377}, "sites": [["Ta", "1a", 0, 0, 0], ["Co", "1b", 0, 0, 0.5], ["Ga", "1c", 0.5, 0.5, 0], ["Ga", "4i", 0, 0.5, 0.2985]], "relaxed_in": "r²SCAN", "starting_structure": "a calculated one from the Alexandria database"}, "values": {"filled_shells": {"Ta 5d": {"electrons_per_atom": 4.2, "centre_eV": -3.22, "lower_mark_eV": -7.2, "upper_mark_eV": -0.6}, "Co 3d": {"electrons_per_atom": 8.1, "centre_eV": -2.13, "lower_mark_eV": -3.9, "upper_mark_eV": -0.9}, "Ga 4s": {"electrons_per_atom": 1.0, "centre_eV": -7.51, "lower_mark_eV": -11.1, "upper_mark_eV": -3.3}, "Ga 4p": {"electrons_per_atom": 2.1, "centre_eV": -4.78, "lower_mark_eV": -9.7, "upper_mark_eV": -1.4}}, "states_at_the_fermi_level_per_eV_per_atom": 0.37, "mean_states_per_eV_per_atom_in_ranges_from_the_fermi_level": {"−1.5 to 0 eV": 0.42, "−0.3 to 0 eV": 0.34, "0 to 0.3 eV": 0.41, "0 to 1.5 eV": 0.53}, "shares_at_the_fermi_level_percent": {"Ta 5d": 35, "Ga 4p": 33, "Co 3d": 17, "Ga 4s": 10, "the rest": 6}, "states_at_the_fermi_level_per_eV_per_atom_of_its_element": {"Ta 5d": 0.89, "Co 3d": 0.44, "Ga 4s": 0.049, "Ga 4p": 0.17}}, "ground_state": {"method": "r²SCAN", "program": "our DFT code", "energy_above_hull_meV_per_atom": 87, "magnetic_order": "none"}, "notes_on_the_results": {"notes": ["Within 1.5 eV of the Fermi level the density of states, per eV and atom and averaged over about 0.1 eV, is highest (0.73) at +0.50 eV. It stays above half of that from −0.03 to +1.33 eV. Within 1.5 eV of the Fermi level it is lowest (0.31) at +1.40 eV."]}, "run_times": {"this_property": ["Our DFT code, r²SCAN single point with density of states (7 atoms, 486 k-points, 2,816-point k-mesh for the density of states): 26 s on 4 vCPUs (AMD EPYC)."]}}